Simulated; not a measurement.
{"formula": "Pd6Ag5Bi", "space_group": "Immm", "property": "optical response and colour of a metal", "method": {"name": "r²SCAN", "program": "dft", "known_error": "In our tests on 21 metals, its reflectance near 633 nm missed the measured one by 4 percentage points in the median, but by 19 to 28 in copper, TiN and AuAl₂, and in an earlier test by 38 in VN."}, "notes": ["The spectrum is that of independent particles, without local fields or spin–orbit coupling. The free electrons' damping isn't calculated, but taken as 0.1 eV. The transitions between bands are smeared by 0.1 eV, and their lifetimes, which would smooth peaks and dips, are left out.", "A reflectance is a flat surface's at normal incidence, and the colour is that of its mirror reflection in daylight. They and ε are means over polarisations. The film is free-standing and has that mean ε, and the sunlight is AM1.5G. The sphere is far smaller than the wavelength, and a value for a range is a mean over photon energy.", "r²SCAN puts the filled d bands of Ag too high, so any transitions from them begin too low, in a true metal by some tenths of an eV.", "The lowest plasmon is taken as the first energy at which ε₁ rises through zero with an ε₂ under 2, or under 5 if that zero is sharp."], "values": {"unscreened_plasma_energy_of_free_electrons_eV": 4.83, "least_unscreened_plasma_energy_over_polarisations_eV": 4.27, "polarisation_of_plasmon_and_onset": "along b", "lowest_plasmon_eV": null, "interband_onset_eV": null, "reflectance_percent": {"450 nm": 54, "550 nm": 60, "633 nm": 63, "650 nm": 63}, "permittivity_at_633_nm": {"ε1": -8.3, "ε2": 17}, "interband_ε2": {"0.5 eV": 83, "0.75 eV": 53, "1 eV": 32, "1.25 eV": 27, "1.5 eV": 22, "2 eV": 17, "3 eV": 9.1, "5 eV": 5.0}, "plasmonic_quality_−ε1/ε2_at_633_nm": 0.48, "colour_CIELAB": {"L*": 82, "a*": 0, "b*": 6, "C*": 6}, "sunlight_absorbed_by_an_opaque_piece_percent": 35, "daylight_through_a_10_nm_film_percent": 29, "width_of_hyperbolic_range_eV": 0.0, "absorption_of_a_small_sphere_in_water_um2_per_um3": {"400 to 700 nm": 22, "700 to 1350 nm": 4.9}, "mean_interband_ε2_from_800_to_2500_nm": 40}, "structure": {"cell": {"a": 4.253, "b": 7.427, "c": 12.654}, "sites": [["Pd", "4g", 0, 0.2576, 0], ["Pd", "8l", 0, 0.2438, 0.3351], ["Ag", "2b", 0, 0.5, 0.5], ["Ag", "4i", 0, 0, 0.1627], ["Ag", "4j", 0.5, 0, 0.3191], ["Bi", "2c", 0.5, 0.5, 0]], "relaxed_in": "r²SCAN", "starting_structure": "a calculated one from the Alexandria database"}, "ground_state": {"method": "r²SCAN", "program": "dft", "energy_above_hull_meV_per_atom": 7, "magnetic_order": "none"}, "notes_on_the_results": {"notes": ["The free electrons' plasma energy is 4.83 eV (4.4 along a, 5.7 along b and 4.3 along c). The plasmon is given for light polarised along b, where the crystal conducts best. That polarisation's ε₁ first rises through zero at 7.13 eV, but with an ε₂ of 2.7 that is too damped to count as a plasmon. With such a loss a zero counts only if its width is under a fifth of its energy, and this one's width is 4.06 eV. That polarisation has no plasmon up to 24 eV.", "For light polarised along b, the ε₂ of the transitions between bands is already over 1 at 0.3 eV, the lowest energy that is looked at, so no onset is given.", "At 633 nm, depending on the polarisation, it reflects 62% along a, 64% along b and 62% along c, a contrast of 2 points.", "The absorption of a small sphere of it in water has no strong, clear peak between 0.5 and 5 eV, but rises to 85 μm² per μm³ by 5 eV. The sphere's plasmon needs ε₁ near −3.5 and a small ε₂.", "From 6.77 eV to 7.13 eV, ε₁ is negative for one polarisation and positive for another. But to count as hyperbolic it has to be larger in size than ε₂ in both, and no such range is 0.05 eV wide. Within that stretch it comes nearest at 6.92 eV, where ε is 0.18 + 3.0i along a, −0.12 + 3.0i along b and 0.02 + 3.0i along c."]}, "run_times": {"this_property": ["r²SCAN single point with independent-particle optics (12 atoms, 300 k-points, 150-point k-mesh for the optics, 201 bands, k·p interpolation between the k-points): 4.4 min on 4 vCPUs (AMD EPYC)."]}}